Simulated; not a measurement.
{"property": "hyperfine couplings of a paramagnetic defect, as ESR and ENDOR would see them", "host": "wurtzite GaN", "formula": "GaN", "defect": "Sr on a site of Ga", "symbol": "Sr_Ga", "charge": 0, "spin_S": "1/2", "method": "Every coupling is calculated by DFT, and not measured, in the plane-wave PAW program VASP 6.6.1 (a patched build), with the tensors as in Szász, Hornos, Marsman and Gali (Phys. Rev. B 88, 075202). Each is under its method's name: the screened hybrid HSE06; DD-PBE0, an unscreened hybrid with a share of 1/ε∞ = 0.184 of exact exchange (with ε∞ from r²SCAN in our DFT code); the meta-GGA r²SCAN; or the GGA PBEsol. With less exact exchange a trapped carrier tends to spread further. The cell has 156 sites, on r²SCAN's lattice from our DFT code, with the Γ point alone, a cutoff of 405 eV and the PAW files Ga_d_GW, N and Sr_sv_GW. The starting structure and the spin came from an earlier search over sites, shapes and spins, in r²SCAN and HSE06 in our DFT code. HSE06 relaxed it at that spin, aiming at forces under 0.05 eV/Å. Each method was then made self-consistent at that one structure and spin, from HSE06's orbitals. To show the one k-point's error, which is probably smaller in the hybrids, PBEsol was also run on a 2×2×2 Monkhorst–Pack mesh. The contact term includes VASP's perturbative term for the core's polarisation at N, which VASP finds with a GGA's potential in every method. It leaves out the frozen core's polarisation at Ga and Sr. The calculation is scalar-relativistic, with no spin–orbit coupling, and so has no g shift and no orbital term. It has no vibrations either. Nuclear spins, moments and abundances are from EasySpin's table, after Stone (IAEA INDC(NDS)-0658 and 0650).", "lab_check": "For nuclei other than transition-metal guests' own, the method passed its check against 73 measured couplings of 45 centres: HSE06's median error in a coupling's size was 7%, with 65 within 30%. DD-PBE0's was 7%, r²SCAN's 10% and PBEsol's 19%. HSE06's median error in 16 measured quadrupole couplings' sizes was 8%, and 58 of 71 centres had the point group of their source's model. Signs weren't checked, and many of the measured values were read from abstracts or from others' tables. Another 8 measured centres have no finished calculation.", "known_error": "In tests in HSE06 on a few centres, the largest coupling of the atom with the most spin changed by up to 7% in a cell twice as large (5 centres, in SiC, AlN, Si₃N₄ and HfO₂), by up to 3% with a higher cutoff and finer grids (9 centres), and by under 1% when relaxed further (10). In the first two of those tests, weaker couplings changed by up to 11% and 6%. All of those were at the Γ point. For five more centres in smaller cells of InGaZnO₄, In₂O₃ and ZnO, three of them at a mean-value point, the higher cutoff and finer grids changed none by over 4%. In narrower gaps the spin reaches further, and the errors are larger: for Se⁺ in Si, in PBEsol, 512 sites on a mesh changed the nearest Si's coupling by about 20%, and a weaker one by over a factor of two. Each PAW file was tested on a few small radicals or free ions, against all-electron X2C in PySCF in the same functional, with the coupling's operator by our own code. Each isotope below has VASP's error in a for the worst test with s-like spin, and for the worst with pure p or d spin, whose a comes from polarisation alone, where there was such a test. Those errors are percentages of the all-electron HSE06 value, and a positive one lies on the side away from zero. With p or d spin, much of r²SCAN's and PBEsol's difference from HSE06 in a is this error in the core's treatment, so b and the atoms' spins compare the functionals more fairly. The field gradients weren't tested in that way. Quadrupole couplings of B, Zn, Ga, Ge and In may be somewhat off. Searching 47 defects again, with three times the random moves, found a state that was over 0.1 eV lower at 5 of their 154 stable charges (3%), all in oxides.", "definitions": "Couplings are for H = S·A·I, with the state's whole spin S, and include the sign of the isotope's magnetic moment. The isotropic part a is the contact term. The axial part b is half of the dipolar principal value of largest size, so an axial tensor has a + 2b along its axis and a − b across it. At g = 2, 28.0 MHz splits a line by 1 mT. Vzz is the electric field gradient's principal value of largest size, and η is |Vxx − Vyy|/|Vzz|. In the methods other than HSE06, b and Vzz are from the principal values whose axes lie nearest to HSE06's. An atom's spin is the net spin, in electrons, of all the space that is nearer to it than to any other atom, so a vacancy's is shared among its neighbours. The parts by angular momentum are those within its PAW sphere, which misses much of a diffuse orbital and can take in some of a neighbour's. Places are in Å from the defect's middle. They and the axes are in the Cartesian frame of the primitive cell below. A small v is a vacancy.", "structure_in_HSE06": {"in_words": "One Sr lies on a 4-fold site of Ga, with 5 N at 2.31 to 3.05 Å.", "atoms_as_element_x_y_z_spin": ["Sr 0.00 0.00 0.00 0.05", "N -1.99 0.99 -0.63 0.01", "N -0.13 -2.22 -0.63 0.01", "N 1.92 1.10 -0.70 0.79", "N -0.12 -0.08 2.34 0.00"]}, "spin_on_all_atoms_by_element": {"HSE06": {"Ga": -0.02, "N": 0.97, "Sr": 0.05}, "DD-PBE0": {"Ga": -0.02, "N": 0.97, "Sr": 0.05}, "r²SCAN": {"Ga": -0.02, "N": 0.98, "Sr": 0.04}, "PBEsol": {"Ga": 0.0, "N": 0.95, "Sr": 0.04}, "PBEsol on the mesh": {"Ga": 0.0, "N": 0.95, "Sr": 0.04}}, "isotopes": {"⁸⁷Sr": {"I": "9/2", "γ/2π_MHz/T": -1.851, "Q_barn": 0.305, "natural_abundance_percent": 7.0, "tests_on_radicals": {"with s-like spin": {"all_electron_a_in_HSE06_MHz": -405, "VASP's_error_percent": {"HSE06": -2, "r²SCAN": 24, "PBEsol": -1}}, "VASP's_error_in_b_in_HSE06_percent": 8}}, "¹⁴N": {"I": "1", "γ/2π_MHz/T": 3.078, "Q_barn": 0.02044, "natural_abundance_percent": 99.632, "tests_on_radicals": {"with s-like spin": {"all_electron_a_in_HSE06_MHz": 127, "VASP's_error_percent": {"HSE06": 2, "r²SCAN": 13, "PBEsol": 5}}, "with pure p spin": {"all_electron_a_in_HSE06_MHz": 26.2, "VASP's_error_percent": {"HSE06": 6, "r²SCAN": 67, "PBEsol": 22}}, "VASP's_error_in_b_in_HSE06_percent": 3}}, "⁶⁹Ga": {"I": "3/2", "γ/2π_MHz/T": 10.248, "Q_barn": 0.171, "natural_abundance_percent": 60.108, "tests_on_radicals": {"with s-like spin": {"all_electron_a_in_HSE06_MHz": 1783, "VASP's_error_percent": {"HSE06": -1, "r²SCAN": -3, "PBEsol": 0}}, "with pure p spin": {"all_electron_a_in_HSE06_MHz": -310, "VASP's_error_percent": {"HSE06": 22, "r²SCAN": 31, "PBEsol": 5}}, "VASP's_error_in_b_in_HSE06_percent": -2}}}, "about_the_shells": "No symmetry was imposed on the runs. The approximate point group has those of the crystal's operations that keep the nearby atoms within 0.07 Å (0.2 Å in a flexible network, if its bonds match), and the main spins and their couplings within 15%, in HSE06 or on a mesh if one was run. Spins and tensors are averaged over it, since the supercell and its k-point often have less symmetry than the defect. Where they split like nuclei by more than that, the group found is too low. A shell is the nuclei of one element that lie about as far from the defect's middle and whose principal values match within about 5% of the largest, by symmetry or by chance. Its values are their mean, and its place, neighbours and axis are those of one of them. Only the defect's own atoms, those with the most spin and the most strongly coupled are given, and none that lies nearly as close to the defect's image in the next cell. The values are for one frozen structure, whose spin can be gathered on fewer atoms than ESR finds. A real centre that hops or tunnels between like distortions shows their average, and one on another of the host's sites may differ.", "approximate_point_group": "Cs", "shells": [{"nucleus": "⁸⁷Sr", "count": 1, "role": "the defect's own", "place_Å": "0.00 0.00 0.00", "from_the_nearest_atom_with_the_most_spin_Å": 2.32, "neighbours": "5 N at 2.31 to 3.05 Å", "spin_on_each_atom": {"HSE06": 0.047, "DD-PBE0": 0.046, "r²SCAN": 0.045, "PBEsol": 0.045, "PBEsol on the mesh": 0.045}, "spin_in_its_sphere_in_HSE06": {"s": 0.001, "p": 0.024, "d": 0.041, "f": 0.004}, "isotropic_a_MHz": {"HSE06": -9.18, "DD-PBE0": 0.31, "r²SCAN": 1.91, "PBEsol": 16.9, "PBEsol on the mesh": 17.7}, "axial_b_MHz": {"HSE06": -13.3, "DD-PBE0": -13.5, "r²SCAN": -13.5, "PBEsol": -12.9, "PBEsol on the mesh": -13.4}, "principal_values_in_HSE06_MHz": [-35.7, 4.14, 4.07], "axis_of_b_in_HSE06": "0.83 0.48 -0.27", "quadrupole_coupling_eQVzz/h_MHz": {"HSE06": 54.9, "DD-PBE0": 55.3, "r²SCAN": 51.9, "PBEsol": 46.3, "PBEsol on the mesh": 50.2}, "η_in_HSE06": 0.13}, {"nucleus": "¹⁴N", "count": 1, "role": "the one with the most spin in HSE06", "place_Å": "1.92 1.10 -0.70", "neighbours": "3 Ga at 1.96 to 1.98 Å and 1 Sr at 2.32 Å", "spin_on_each_atom": {"HSE06": 0.787, "DD-PBE0": 0.747, "r²SCAN": 0.701, "PBEsol": 0.504, "PBEsol on the mesh": 0.516}, "spin_in_its_sphere_in_HSE06": {"s": 0.021, "p": 0.522}, "isotropic_a_MHz": {"HSE06": 30.9, "DD-PBE0": 27.6, "r²SCAN": 49.2, "PBEsol": 16.9, "PBEsol on the mesh": 16.9}, "core's_part_of_a_in_HSE06_MHz": -38.0, "axial_b_MHz": {"HSE06": 37.3, "DD-PBE0": 35.7, "r²SCAN": 34.0, "PBEsol": 23.6, "PBEsol on the mesh": 24.2}, "principal_values_in_HSE06_MHz": [105, -6.42, -6.38], "axis_of_b_in_HSE06": "0.83 0.48 -0.30", "quadrupole_coupling_eQVzz/h_MHz": {"HSE06": 3.87, "DD-PBE0": 3.54, "r²SCAN": 3.02, "PBEsol": 1.19, "PBEsol on the mesh": 1.29}, "η_in_HSE06": 0.04}, {"nucleus": "⁶⁹Ga", "count": 2, "place_Å": "3.22 -0.11 0.14", "from_the_nearest_atom_with_the_most_spin_Å": 1.96, "neighbours": "4 N at 1.92 to 1.96 Å", "spin_on_each_atom": {"HSE06": -0.008, "DD-PBE0": -0.007, "r²SCAN": -0.008, "PBEsol": -0.003, "PBEsol on the mesh": -0.003}, "spin_in_its_sphere_in_HSE06": {"s": -0.005, "p": -0.012, "d": 0.006}, "isotropic_a_MHz": {"HSE06": -85.2, "DD-PBE0": -80.1, "r²SCAN": -78.9, "PBEsol": -56.3, "PBEsol on the mesh": -56.3}, "axial_b_MHz": {"HSE06": -1.25, "DD-PBE0": -1.22, "r²SCAN": -1.8, "PBEsol": -1.26, "PBEsol on the mesh": -1.21}, "principal_values_in_HSE06_MHz": [-87.7, -84.6, -83.3], "axis_of_b_in_HSE06": "-0.54 0.62 -0.56", "quadrupole_coupling_eQVzz/h_MHz": {"HSE06": 22.0, "DD-PBE0": 21.1, "r²SCAN": 19.3, "PBEsol": 15.7, "PBEsol on the mesh": 15.8}, "η_in_HSE06": 0.5}, {"nucleus": "⁶⁹Ga", "count": 1, "place_Å": "1.54 0.88 -2.64", "from_the_nearest_atom_with_the_most_spin_Å": 1.98, "neighbours": "4 N at 1.92 to 1.98 Å", "spin_on_each_atom": {"HSE06": -0.005, "DD-PBE0": -0.004, "r²SCAN": -0.006, "PBEsol": -0.001, "PBEsol on the mesh": -0.001}, "spin_in_its_sphere_in_HSE06": {"s": -0.004, "p": -0.011, "d": 0.008}, "isotropic_a_MHz": {"HSE06": -71.4, "DD-PBE0": -68.5, "r²SCAN": -71.4, "PBEsol": -52.6, "PBEsol on the mesh": -52.5}, "axial_b_MHz": {"HSE06": -2.41, "DD-PBE0": -2.3, "r²SCAN": -2.6, "PBEsol": -2.21, "PBEsol on the mesh": -2.15}, "principal_values_in_HSE06_MHz": [-76.2, -70.8, -67.2], "axis_of_b_in_HSE06": "-0.34 -0.20 0.92", "quadrupole_coupling_eQVzz/h_MHz": {"HSE06": 26.9, "DD-PBE0": 25.9, "r²SCAN": 24.1, "PBEsol": 20.0, "PBEsol on the mesh": 20.3}, "η_in_HSE06": 0.41}, {"nucleus": "¹⁴N", "count": 2, "place_Å": "4.73 0.86 -0.54", "from_the_nearest_atom_with_the_most_spin_Å": 2.82, "neighbours": "4 Ga at 1.92 to 1.96 Å", "spin_on_each_atom": {"HSE06": 0.051, "DD-PBE0": 0.054, "r²SCAN": 0.056, "PBEsol": 0.057, "PBEsol on the mesh": 0.053}, "spin_in_its_sphere_in_HSE06": {"s": 0.002, "p": 0.038}, "isotropic_a_MHz": {"HSE06": 4.13, "DD-PBE0": 3.57, "r²SCAN": 4.69, "PBEsol": 2.18, "PBEsol on the mesh": 2.44}, "core's_part_of_a_in_HSE06_MHz": -2.82, "axial_b_MHz": {"HSE06": 2.92, "DD-PBE0": 3.1, "r²SCAN": 3.19, "PBEsol": 3.05, "PBEsol on the mesh": 2.85}, "principal_values_in_HSE06_MHz": [9.98, 1.22, 1.21], "axis_of_b_in_HSE06": "1.00 0.03 0.02", "quadrupole_coupling_eQVzz/h_MHz": {"HSE06": 0.2, "DD-PBE0": 0.2, "r²SCAN": 0.2, "PBEsol": 0.22, "PBEsol on the mesh": 0.23}, "η_in_HSE06": 0.72}, {"nucleus": "⁶⁹Ga", "count": 1, "place_Å": "4.68 2.70 0.11", "from_the_nearest_atom_with_the_most_spin_Å": 3.29, "neighbours": "4 N at 1.93 to 1.95 Å", "spin_on_each_atom": {"HSE06": -0.002, "DD-PBE0": -0.002, "r²SCAN": -0.002, "PBEsol": -0.001, "PBEsol on the mesh": -0.001}, "spin_in_its_sphere_in_HSE06": {"p": -0.001}, "isotropic_a_MHz": {"HSE06": -7.05, "DD-PBE0": -7.28, "r²SCAN": -8.64, "PBEsol": -9.23, "PBEsol on the mesh": -9.04}, "axial_b_MHz": {"HSE06": 0.56, "DD-PBE0": 0.55, "r²SCAN": 0.57, "PBEsol": 0.41, "PBEsol on the mesh": 0.42}, "principal_values_in_HSE06_MHz": [-7.9, -7.33, -5.93], "axis_of_b_in_HSE06": "0.81 0.47 0.34", "quadrupole_coupling_eQVzz/h_MHz": {"HSE06": -4.45, "DD-PBE0": -4.39, "r²SCAN": -4.18, "PBEsol": -3.61, "PBEsol on the mesh": -3.61}, "η_in_HSE06": 0.62}, {"nucleus": "⁶⁹Ga", "count": 2, "caution": "Some of these results are doubtful; see the notes after them.", "place_Å": "3.08 5.48 0.11", "from_the_nearest_atom_with_the_most_spin_Å": 4.61, "neighbours": "4 N at 1.93 to 1.95 Å", "spin_on_each_atom": {"HSE06": 0.004, "DD-PBE0": 0.004, "r²SCAN": 0.004, "PBEsol": 0.004, "PBEsol on the mesh": 0.004}, "spin_in_its_sphere_in_HSE06": {"p": 0.004, "d": 0.001}, "isotropic_a_MHz": {"HSE06": -2.28, "DD-PBE0": -3.63, "r²SCAN": -5.83, "PBEsol": -6.29, "PBEsol on the mesh": -2.49}, "axial_b_MHz": {"HSE06": 3.1, "DD-PBE0": 3.33, "r²SCAN": 3.41, "PBEsol": 3.29, "PBEsol on the mesh": 3.25}, "principal_values_in_HSE06_MHz": [-5.46, -5.3, 3.93], "axis_of_b_in_HSE06": "-0.06 0.94 0.35", "quadrupole_coupling_eQVzz/h_MHz": {"HSE06": -5.07, "DD-PBE0": -5.02, "r²SCAN": -4.78, "PBEsol": -4.15, "PBEsol on the mesh": -4.19}, "η_in_HSE06": 0.67, "notes_on_the_results": {"caution": ["Between the one k-point and the mesh, PBEsol differs by over a third in this shell's largest hyperfine coupling, so every method is rough there."]}}, {"nucleus": "⁶⁹Ga", "count": 1, "place_Å": "-0.12 -0.08 -5.05", "from_the_nearest_atom_with_the_most_spin_Å": 4.94, "neighbours": "4 N at 1.94 to 2.00 Å", "spin_on_each_atom": {"HSE06": 0.0, "DD-PBE0": 0.0, "r²SCAN": 0.0, "PBEsol": 0.0, "PBEsol on the mesh": 0.0}, "isotropic_a_MHz": {"HSE06": -4.69, "DD-PBE0": -4.89, "r²SCAN": -5.95, "PBEsol": -6.12, "PBEsol on the mesh": -5.09}, "axial_b_MHz": {"HSE06": 0.17, "DD-PBE0": 0.17, "r²SCAN": 0.15, "PBEsol": -0.15, "PBEsol on the mesh": -0.15}, "principal_values_in_HSE06_MHz": [-4.89, -4.82, -4.35], "axis_of_b_in_HSE06": "0.46 0.27 0.84", "quadrupole_coupling_eQVzz/h_MHz": {"HSE06": 10.1, "DD-PBE0": 9.99, "r²SCAN": 9.76, "PBEsol": 9.11, "PBEsol on the mesh": 9.23}, "η_in_HSE06": 0.2}], "agreement_between_methods": {"about": "Each is against HSE06. The overlap is 1 − Σ|s − s′|/Σ(|s| + |s′|) over all atoms, and is 1 where their spins are the same. The counts and the mean are over the shells above that have a principal value of 5 MHz or more in HSE06, and the mean is of the changes' sizes, in the principal value whose axis lies nearest to that of HSE06's largest.", "DD-PBE0": {"overlap_of_the_atoms'_spins": 0.96, "shells_with_the_same_sign_of_a": "6 of 7", "same_strongest_shell": true, "mean_change_in_the_largest_principal_value_percent": 11}, "r²SCAN": {"overlap_of_the_atoms'_spins": 0.91, "shells_with_the_same_sign_of_a": "6 of 7", "same_strongest_shell": true, "mean_change_in_the_largest_principal_value_percent": 22}, "PBEsol": {"overlap_of_the_atoms'_spins": 0.73, "shells_with_the_same_sign_of_a": "6 of 7", "same_strongest_shell": true, "mean_change_in_the_largest_principal_value_percent": 42}}, "host_crystal": {"space_group": "P6_3mc", "primitive_cell_Å": ["3.1839 0.0000 0.0000", "-1.5920 2.7574 0.0000", "0.0000 0.0000 5.1846"], "supercell_matrix": [[3, -1, 1], [-2, -3, 2], [1, -2, -2]], "nearest_image_Å": 12.6}, "run_times": ["a rough start in PBEsol or PBEsol+U, an HSE06 relaxation, and the couplings in HSE06 and then in the three other methods, and in PBEsol on a mesh, in VASP (156 atoms): 6,900 s on 32 vCPUs (Intel Xeon)."]}